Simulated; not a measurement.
{"formula": "Ba6Rh2Au", "space_group": "C2/m", "property": "relaxed structure and formation energy", "method": {"name": "r²SCAN", "program": "dft", "known_error": "On alloys and other crystals with few anions or none in our tests, it missed measured formation enthalpies by 0.05 eV per atom and volumes by 1.5% on average. Its competing phases and elements may have used any of our builds. Put on one zero, their energies agreed within 0.13 meV per atom in nine of ten, but about one magnetic run in fifty ended in another state."}, "notes": ["The values with spin–orbit coupling rest on a further run, with no atom moved. All the others leave it out.", "The hull is built from a list of measured and predicted phases of these elements, in the same method. Most of those were relaxed by a learned potential and then loosely by DFT, which in a few left the potential's cell as it was.", "In our tests the cohesive energies of 22 transition metals missed by 0.4 eV per atom on average, and a compound carries its elements' errors in proportion.", "The states at the Fermi level are averaged over about 0.1 eV.", "A label such as Ba1 counts that element's sites, in the structure's order.", "The formation energy is relative to bcc Ba, fcc Rh and fcc Au."], "caution": "Some of these results are doubtful; see the notes after them.", "values": {"formation_energy_eV_per_atom": -0.305, "energy_above_hull_meV_per_atom": 46, "cohesive_energy_eV_per_atom": 3.25, "band_gap_eV": 0.0, "states_at_fermi_level_per_eV_per_atom": 0.74, "unenhanced_sommerfeld_coefficient_mJ_per_K2_per_mol_of_atoms": 1.74, "density_g_per_cm3": 5.09, "volume_Å3_per_atom": 44.43, "magnetic_order": "none", "kind_of_order_is_decided_in_this_method": false, "formation_energy_with_spin_orbit_eV_per_atom": -0.3, "band_gap_with_spin_orbit_eV": 0.0, "states_at_fermi_level_with_spin_orbit_per_eV_per_atom": 0.74, "dimensions_of_bonding": 3, "is_polar": false, "nearest_neighbours_Å": {"Ba–Rh": 2.79, "Ba–Au": 3.21}, "neighbours": {"Ba1": "2 Rh at 2.97 and 3.26 Å and 1 Au at 3.21 Å", "Ba2": "3 Rh (2 at 3.00 and 1 at 3.31 Å)", "Ba3": "1 Rh at 2.79 Å and 2 Au at 3.57 Å", "Rh": "6 Ba at 2.79 to 3.31 Å [octahedron, uneven bonds, angles 79 to 103°]", "Au": "6 Ba (2 at 3.21 and 4 at 3.57 Å)"}, "shortest_distances_of_other_pairs_Å": {"Ba–Ba": 3.97}, "lowest_mixture_of_other_formulas": [{"formula": "Ba3Rh", "space_group": "C2/m", "share_of_atoms": 0.444, "formation_energy_eV_per_atom": -0.224, "structure_is_by_analogy": true}, {"formula": "Ba5RhAu2", "space_group": "Pbam", "share_of_atoms": 0.444, "formation_energy_eV_per_atom": -0.512, "structure_is_by_analogy": true}, {"formula": "BaRh", "space_group": "R-3m", "share_of_atoms": 0.111, "formation_energy_eV_per_atom": -0.223, "structure_is_from": "Alexandria"}], "energy_above_that_mixture_meV_per_atom": 46}, "structure": {"cell": {"a": 15.071, "b": 5.906, "c": 10.313, "beta": 119.4}, "sites": [["Ba", "4i", 0.023, 0, 0.7069], ["Ba", "4i", 0.2953, 0, 0.4103], ["Ba", "4i", 0.3475, 0, 0.9051], ["Rh", "4i", 0.1827, 0, 0.6169], ["Au", "2a", 0, 0, 0]], "relaxed_in": "r²SCAN", "before_relaxation": {"source": "a calculated one from the Alexandria database", "space_group": "C2/m", "cell": {"a": 15.143, "b": 5.984, "c": 10.413, "beta": 118.85}, "sites": [["Ba", "4i", 0.0196, 0, 0.7042], ["Ba", "4i", 0.2972, 0, 0.4123], ["Ba", "4i", 0.3473, 0, 0.9097], ["Rh", "4i", 0.1792, 0, 0.6081], ["Au", "2a", 0, 0, 0]]}}, "notes_on_the_results": {"notes": ["DFT reaches this structure both by itself and after a learned potential has taken the relaxation's first steps. No distortion of lower symmetry was looked for, except any that an order of spins or orbitals brings, so the crystal may be unstable against one.", "Another structure of this formula, one from Alexandria in space group P-31m, lies 33 meV per atom below the crystal. That structure has a formation energy of −0.339 eV per atom and 43.2 Å³ per atom, and is listed with 9 atoms in its primitive cell. On its own mesh of k-points, that structure's gap is zero in r²SCAN.", "No lower state came from starting with parallel spins.", "Without a learned potential's first steps, moments of up to 0.01 μB survive, but gain under 1 meV per atom."]}, "run_times": {"relaxation_and_ground_state": ["The learned potential PET-MAD, first guess at the structure, which DFT may not use (9 atoms): 12 s on 4 vCPUs (Intel Xeon).", "r²SCAN single point, 4 runs (9 atoms): from 11 s (100 k-points, light settings) to 33 s (30 k-points, spin-polarised) on 4 vCPUs (AMD EPYC), summing to 87 s.", "r²SCAN single point, 4 runs (9 atoms, 100 k-points, spin-polarised, light settings): 12 to 19 s each on 16 vCPUs (AMD EPYC), summing to 56 s.", "r²SCAN relaxation, 5 runs (9 atoms): from 10 s (36 k-points, spin-polarised, 5 steps) to 57 s (108 k-points, spin-polarised, 6 steps) on 16 vCPUs (AMD EPYC), summing to 2.3 min.", "r²SCAN single point with band energies (9 atoms, 108 k-points, bands at 178 k-points): 11 s on 16 vCPUs (AMD EPYC).", "r²SCAN single point with density of states (9 atoms, 60 k-points, 480-point k-mesh for the density of states): 13 s on 16 vCPUs (AMD EPYC).", "r²SCAN+SOC single point with density of states (9 atoms, 60 k-points, 480-point k-mesh for the density of states): 43 s on 16 vCPUs (AMD EPYC).", "Together these used 77 vCPU-minutes."]}}